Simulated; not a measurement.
{"formula": "La3CuZn2", "space_group": "P4/mmm", "property": "orbital make-up of the electronic states", "method": {"name": "r²SCAN, with Löwdin's projections of the states", "program": "our DFT code", "known_error": "In our tests on 61 crystals, our DFT code and VASP agreed within 0.05 eV on a centre and 1 point on a share nine times in ten, but another choice of orbitals often changes a share by 10 to 60% of itself, and typically moves a centre by 0.1 eV, or by 0.3 for an early metal's d and 0.7 for a metal's p."}, "notes": ["Our DFT code projects the states on free atoms' orbitals, made orthogonal by Löwdin's method, and our own script averages over energy, so counts and shares are approximate.", "A shell's centre is the mean energy of the middle 80% of its filled states, over all its element's atoms, and its marks are the means around their 10% and 90% points. Its count includes its share of the bonds, so a formally empty shell has one too.", "In our tests against measurement (in arXiv:1505.05245 and arXiv:2007.11150), r²SCAN put the d states of Zn and Cd 1.6 to 3.2 eV too high.", "Energies are from the Fermi level, and states are counted down to −12 eV, or −17 for La 5d and Zn 3d. A shell may have gaps between its marks, so its centre is a mean and needn't be a level. Weight in a distant band can pull a mark far out, and the centre too.", "Densities of states are of both spins, and are converged to about 5%, except beside narrow peaks and in dips. Those at the Fermi level are averaged over about 0.1 eV, so beside a steep edge they take in its tail.", "The rest of the states lies in shells that aren't named, such as most elements' outer s, or in no orbital, as between the atoms. Most metals' empty p shells aren't projected on, so their neighbours' counts and shares take in part of that weight.", "The d shell of La is wide enough to take in part of the neighbours' states, so its weight in the filled states and at the Fermi level can be too high.", "The f shell of La is empty in the free atom, so its count is mixed in from other states, and its weight in the filled states and at the Fermi level depends much on the projection."], "values": {"filled_shells": {"La 5d": {"electrons_per_atom": 2.6, "centre_eV": -1.67, "lower_mark_eV": -4.2, "upper_mark_eV": -0.2}, "La 4f": {"electrons_per_atom": 0.2, "centre_eV": -1.1, "lower_mark_eV": -3.6, "upper_mark_eV": -0.1}, "Cu 3d": {"electrons_per_atom": 9.7, "centre_eV": -3.01, "lower_mark_eV": -3.3, "upper_mark_eV": -2.8}, "Zn 3d": {"electrons_per_atom": 9.9, "centre_eV": -7.2, "lower_mark_eV": -7.3, "upper_mark_eV": -7.1}}, "states_at_the_fermi_level_per_eV_per_atom": 0.96, "mean_states_per_eV_per_atom_in_ranges_from_the_fermi_level": {"−1.5 to 0 eV": 0.77, "−0.3 to 0 eV": 0.8, "0 to 0.3 eV": 1.08, "0 to 1.5 eV": 1.08}, "shares_at_the_fermi_level_percent": {"La 5d": 75, "La 4f": 6, "Cu 3d": 3, "Zn 3d": 1, "the rest": 15}, "states_at_the_fermi_level_per_eV_per_atom_of_its_element": {"La 5d": 1.43, "La 4f": 0.12, "Cu 3d": 0.19, "Zn 3d": 0.021}}, "structure": {"cell": {"a": 3.729, "c": 11.1}, "sites": [["La", "1a", 0, 0, 0], ["La", "2g", 0, 0, 0.3403], ["Cu", "1d", 0.5, 0.5, 0.5], ["Zn", "2h", 0.5, 0.5, 0.1675]], "relaxed_in": "r²SCAN", "starting_structure": "a calculated one from the Alexandria database"}, "ground_state": {"method": "r²SCAN", "program": "our DFT code", "energy_above_hull_meV_per_atom": 21, "magnetic_order": "none"}, "notes_on_the_results": {"notes": ["Within 1.5 eV of the Fermi level the density of states, per eV and atom and averaged over about 0.1 eV, is highest (1.85) at +1.30 eV. Within 1.5 eV of the Fermi level it is lowest (0.40) at +0.80 eV."]}, "run_times": {"this_property": ["Our DFT code, r²SCAN single point with density of states (6 atoms, 400 k-points, 1,944-point k-mesh for the density of states): 31 s on 4 vCPUs (AMD EPYC)."]}}